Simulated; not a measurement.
{"formula": "LiCo6Ge6", "space_group": "P6/mmm", "property": "Bader charges", "method": {"name": "r²SCAN, with Bader's analysis of the density", "program": "our DFT code", "known_error": "In our tests on over 100 crystals, our DFT code's and VASP's mean charges of an element differed by 0.01 e in the median, and by about 0.3 e at most, in perchlorates, where our DFT code's match a calculation with all the electrons."}, "notes": ["Sites are numbered by element in the order of the structure's list, and are given only where an element's atoms differ by 0.05 e or more.", "A range is over the atoms of one site, which the magnetic order or its distortion makes unlike.", "A Bader charge is not an oxidation state: in a salt it's usually smaller, and in an alloy it also counts how the atoms share the space.", "Our own script averages the atoms' charges, and gives any maximum of the density on a bond between two like atoms of a non-metal or metalloid to those atoms.", "Electrons between the atoms, as in an electride, count as an atom's unless the density has a maximum there.", "The remaining notes are on the crystal's structure and ground state.", "r²SCAN puts the magnetic metals Cr, Fe and Co too low in energy beside many of their compounds, so one that has been made can seem unstable, most of all where that element is among its competing phases."], "caution": "The crystal's structure or ground state is in some doubt; see the notes after the results.", "structure": {"cell": {"a": 5.003, "c": 7.631}, "sites": [["Li", "1a", 0, 0, 0], ["Co", "6i", 0.5, 0, 0.2502], ["Ge", "2c", "1/3", "2/3", 0], ["Ge", "2d", "1/3", "2/3", 0.5], ["Ge", "2e", 0, 0, 0.333]], "relaxed_in": "r²SCAN", "starting_structure": "a measured one from the Crystallography Open Database"}, "values": {"mean_charges_e": {"Li": 0.88, "Co": -0.14, "Ge": -0.01}, "charges_of_unlike_sites_e": {"Co": {"from": -0.16, "to": -0.1}, "Ge1": -0.1, "Ge2": 0.16, "Ge3": {"from": -0.13, "to": -0.03}}, "mean_basin_volumes_Å3": {"Li": 3.4, "Co": 11.5, "Ge": 15.4}}, "ground_state": {"method": "r²SCAN", "program": "our DFT code", "energy_above_hull_meV_per_atom": 18, "magnetic_order": "ferrimagnetic", "kind_of_order_is_decided_in_this_method": null}, "notes_on_the_results": {"notes": ["The remaining notes are on the crystal's structure and ground state.", "DFT often gives a metal weak moments that the real one lacks, so this one's may not be real.", "In its magnetic order, a distortion strains the crystal by up to 0.5% and shifts atoms by up to 0.03 Å, which is averaged out in the structure that is given.", "The search for the ground state also went on from the structure and moments of another calculation of this crystal, which had ended lower than its usual starts, and whose times aren't counted here. That calculation began from its own structure, in space group P6/mmm, which may have been a measured one.", "An antiferromagnet with a longer period may be lower."]}, "run_times": {"this_property": ["Our DFT code, r²SCAN single point with Bader charges (13 atoms, 600 k-points, spin-polarised): 12 min on 4 vCPUs (Intel Xeon)."]}}